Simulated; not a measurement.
{"formula": "Ni5Ga2Al", "space_group": "Cmmm", "property": "Bader charges", "method": {"name": "r²SCAN, with Bader's analysis of the density", "program": "our DFT code", "known_error": "In our tests on over 100 crystals, our DFT code's and VASP's mean charges of an element differed by 0.01 e in the median, and by about 0.3 e at most, in perchlorates, where our DFT code's match a calculation with all the electrons."}, "notes": ["Sites are numbered by element in the order of the structure's list, and are given only where an element's atoms differ by 0.05 e or more.", "A Bader charge is not an oxidation state: in a salt it's usually smaller, and in an alloy it also counts how the atoms share the space.", "Our own script averages the atoms' charges, and gives any maximum of the density on a bond between two like atoms of a non-metal or metalloid to those atoms.", "Electrons between the atoms, as in an electride, count as an atom's unless the density has a maximum there."], "structure": {"cell": {"a": 6.674, "b": 7.4, "c": 3.705}, "sites": [["Ni", "2a", 0, 0, 0], ["Ni", "4e", 0.25, 0.25, 0], ["Ni", "4h", 0.2742, 0, 0.5], ["Ga", "4j", 0, 0.2222, 0.5], ["Al", "2b", 0.5, 0, 0]], "relaxed_in": "r²SCAN", "starting_structure": "a calculated one from the Open Quantum Materials Database"}, "values": {"mean_charges_e": {"Ni": -0.52, "Ga": 0.33, "Al": 1.94}, "charges_of_unlike_sites_e": {"Ni1": -0.15, "Ni2": -0.5, "Ni3": -0.72}, "mean_basin_volumes_Å3": {"Ni": 12.6, "Ga": 11.6, "Al": 5.4}}, "ground_state": {"method": "r²SCAN", "program": "our DFT code", "energy_above_hull_meV_per_atom": 13, "magnetic_order": "none"}, "run_times": {"this_property": ["Our DFT code, r²SCAN single point with Bader charges (8 atoms, 1,000 k-points): 43 s on 4 vCPUs (AMD EPYC)."]}}